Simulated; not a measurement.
{"formula": "ZnGaON", "space_group": "Pca2_1", "property": "point defect", "of": {"defect": "N on O's site"}, "method": {"name": "r²SCAN supercell at one k-point, searched from several starting structures in PBEsol, relaxed in VASP, given its energies by single points in our DFT code, corrected for its size, and set against HSE06's band edges", "program": "VASP 6.6.1 for the supercells' structures, with our DFT code for their energies, our DFT code for the band edges and the permittivity, and pydefect 0.10.1 for the correction", "known_error": "This sort of defect wasn't checked systematically, but donors' levels deeper than 0.1 eV were 0.4 eV from measured ones on average, and anion vacancies' 0.6 eV; formation energies were 0.5 eV off for Schottky and Frenkel pairs, nearly all in halides, and a like calculation of neutral oxygen vacancies was 0.8 eV off. All those tests but the oxygen vacancies' had VASP's energies for the supercells, and not our DFT code's. The cells weren't relaxed again in our DFT code, which would usually change the energies only slightly. A capture's relaxation and emission peak are more sensitive to that."}, "notes": ["Charges from +1 to −1 were calculated, in a supercell of 64 atoms whose images lie 10.0 Å apart. There, at one mean-value k-point, away from Γ, VASP relaxed nine defect structures with PBEsol, and then, with r²SCAN, the best at each charge that the defect held. A relaxation stops, often at its first step in the second functional, once it is predicted to gain under 4 meV more in the first or 8 meV in the second, and that gain is counted. One that runs out of steps may have up to 50 meV left. The size correction (after Kumagai and Oba) uses a static permittivity of 9.0 to 10.6 by axis.", "The remaining notes are on the crystal's structure and ground state.", "The gap of an oxide of Zn, Cd, In or tetravalent Sn in r²SCAN is often half the real one."], "caution": "Some of these results are doubtful; see the notes after them.", "structure": {"cell": {"a": 5.561, "b": 6.41, "c": 5.206}, "sites": [["Zn", "4a", 0.0792, 0.1336, 0], ["Ga", "4a", 0.0876, 0.6168, 0.0008], ["O", "4a", 0.0735, 0.1325, 0.3904], ["N", "4a", 0.0905, 0.6184, 0.3694]], "relaxed_in": "r²SCAN", "starting_structure": "a calculated one from the Open Quantum Materials Database"}, "values": {"host_band_gap_eV": 2.68, "stable_charges": null, "transition_levels": [{"charges": "0/-1", "above_valence_band_eV": null, "below_conduction_band_eV": null}], "formation_energy_with_fermi_level_at_valence_band_top_eV": {"+1": null, "0": 2.2, "-1": 3.26}, "formation_energy_with_fermi_level_in_mid_gap_eV": 1.92, "growth_for_these_energies": {"chemical_potentials_from_elements_at_0_K_eV": {"N": -0.81, "O": -3.27}, "in_equilibrium_with": ["elemental Zn", "solid GaN from the Materials Project", "solid ZnO from the Materials Project", "solid ZnGa₂O₄ from the Materials Project"]}, "unpaired_electrons": {"0": 1, "-1": 0}, "capture_of_a_carrier": {"charge_before": 0, "captures": "electron", "zero_phonon_line_eV": 1.62, "relaxation_energy_eV": 0.32, "mean_phonon_energy_meV": 61, "huang_rhys_factor": null, "classical_barrier_to_nonradiative_capture_eV": null, "emission_peak_if_radiative_eV": 1.3, "emission_width_at_300_K_eV": 0.36}}, "ground_state": {"method": "r²SCAN", "program": "our DFT code", "energy_above_hull_meV_per_atom": 10, "magnetic_order": "none"}, "notes_on_the_results": {"notes": ["Aligned by the mean electrostatic potential, HSE06's valence-band top lies 0.64 eV below r²SCAN's, and its conduction-band bottom 0.32 eV above r²SCAN's, whose gap is 1.72 eV with the supercell's settings. Unless it is said below, a deep level stays put while those edges move, so its depth changes by that edge's shift.", "The formation energies and levels are from single points in our DFT code with r²SCAN, at the same k-point, on the structures that VASP relaxed: the perfect cell's and the defect's at charges of +1, 0 and −1, and also as the trapped hole distorts it. The elements' energies are our DFT code's too, as the chemical potentials are. The structures, the spins, the orbitals that decide which states count and the relaxation that follows a capture are VASP's. So are r²SCAN's own gap and band edges above.", "It isn't known whether the defect can turn positive.", "At a charge of −1, it has 1 Ga at 1.89 Å and 3 Zn at 1.91 to 1.94 Å, where O had 1 Ga at 1.93 Å and 3 Zn at 1.99 to 2.03 Å. At a charge of 0, with one unpaired electron and 33% of the atoms' spin on one N, it has 1 Ga at 1.91 Å and 3 Zn at 1.95 Å, where O had 1 Ga at 1.93 Å and 3 Zn at 1.99 to 2.03 Å.", "By these energies the crystal can't form from N₂ and O₂ at 1000 K and 1 bar (−1.03 eV for N and −1.10 eV for O), so the growth that needs the least of those gases is taken, whether or not it is the best.", "At a charge of 0 the defect can capture an electron from the conduction-band bottom, which frees 1.62 eV. The atoms then move, by 0.9 amu^½ Å in mass-weighted distance, and give 0.32 eV to phonons, so the emission peaks at 1.30 eV. Of that relaxation, 0.20 eV is the correction for the cell's size, mostly for the ions' polarisation beyond it. The motion and its forces are only those within the cell. By the forces that set off that motion, the phonons' mean energy is 61 meV. That makes the band 0.33 eV wide at half its height in the cold, and 0.36 eV at 300 K. The classical barrier to capture and the Huang–Rhys factor are too sensitive to the small forces that were left on the initial structure to be given. Any error in HSE06's gap passes into these energies. Stiff modes rule the phonons' mean energy, so a Huang–Rhys factor made from it would be a lower bound. In our tests in GaN, this method's emission peaks were 0.15 to 0.9 eV too low.", "At a charge of +1, where it isn't stable, the last carriers may be the band's own, which only so small a cell holds near the defect. Only the nearest neighbours are listed, so longer bonds may be left out. HSE06 often makes so wide a gap too narrow, by a few tenths of an eV or, in the widest, by over 2 eV, so levels may lie further from one edge or both than is given, and one just inside the true gap may be missed. The edges' error also passes into the formation energies of charged states, and of those with a shallow or localised carrier.", "With two or more holes, this defect may have a lower structure than the search found, since the atoms around it can then bond or move in more ways than were tried. So the values that this is likeliest to change aren't given, and the others are for the structures that were found.", "The remaining notes are on the crystal's structure and ground state.", "The crystal lies 10 meV per atom above another structure of this formula, one from our own calculations in space group P3m1."]}, "run_times": {"this_property": ["Our DFT code, r²SCAN single point (16 atoms, 48 k-points): 11 s on 4 vCPUs (AMD EPYC).", "Our DFT code, HSE06 single point (16 atoms, 54 k-points): 50 s on 16 vCPUs (AMD EPYC).", "Our DFT code, r²SCAN single point with band energies (16 atoms, 108 k-points, bands at 4 k-points): 19 s on 4 vCPUs (AMD EPYC).", "Our DFT code, r²SCAN DFPT Γ-point phonons, permittivity and Born charges with their ground state (16 atoms, 96 k-points, further k-points of its own for the field's response): 70 s on 16 vCPUs (AMD EPYC).", "pydefect, finite-size charge corrections, 16 runs: 2 to 3 s each on 4 vCPUs (AMD EPYC), summing to 42 s.", "Our DFT code, r²SCAN single point, 5 runs (64 atoms, 1 k-point): from 25 s to 65 s (spin-polarised, charged cell) on 4 vCPUs (Intel Xeon), summing to 3.4 min.", "Our DFT code, r²SCAN single point with band energies (16 atoms, 108 k-points, bands at 14 k-points): 31 s on 4 vCPUs (Intel Xeon).", "Its runs, timed or not, include those on the perfect crystal, and any on an element, but not those behind its hull of competing phases."]}}